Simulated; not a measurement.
{"formula": "MnC10O2N8H8", "space_group": "P-1", "property": "magnetic ground state among collinear orders", "method": {"name": "r²SCAN+rVV10", "program": "dft", "known_error": "On insulators without a U in our tests, it told rightly whether a magnet has a net moment or is an antiferromagnet in 124 of 135, missed measured ordered moments by 0.4 μB on average, and gave an order to 9 of 22 that really have none. Its competing phases and elements may have used any of our builds. Put on one zero, their energies agreed within 0.13 meV per atom in nine of ten, but about one magnetic run in fifty ended in another state."}, "notes": ["The moments are spins alone, and a site's is that within a sphere whose radius is about 0.4 of its atom's shortest bond.", "Without a U, the gap in r²SCAN+rVV10 of a compound with moments on an open d shell can be several times too narrow."], "caution": "Some of these results are doubtful; see the notes after them.", "values": {"magnetic_order": "antiferromagnetic", "kind_of_order_is_decided_in_this_method": true, "net_moment_μB_per_formula_unit": 0.0, "site_moments_μB": {"Mn": [4.11, -4.11]}, "list_of_orders": [{"order": "the ground state's order (spins opposed in none of the Mn–Mn pairs at 6.23 Å, none at 7.05 Å and all at 7.58 Å)", "energy_meV_per_magnetic_atom": -18.9}, {"order": "spins opposed in all of the Mn–Mn pairs at 6.23 Å, none at 7.05 Å and all at 7.58 Å", "energy_meV_per_magnetic_atom": -18.7}, {"order": "spins opposed in none of the Mn–Mn pairs at 6.23 Å, all at 7.05 Å and none at 7.58 Å", "energy_meV_per_magnetic_atom": -16.6}, {"order": "spins opposed in all of the Mn–Mn pairs at 6.23 Å, all at 7.05 Å and none at 7.58 Å", "energy_meV_per_magnetic_atom": -16.4}, {"order": "parallel spins", "energy_meV_per_magnetic_atom": 0}]}, "structure": {"cell": {"a": 6.227, "b": 7.045, "c": 7.578, "alpha": 70.08, "beta": 81.09, "gamma": 89.63}, "sites": [["Mn", "1a", 0, 0, 0], ["C", "2i", 0.136, 0.488, 0.3414], ["C", "2i", 0.1798, 0.3936, 0.522], ["C", "2i", 0.2569, 0.8792, 0.6408], ["C", "2i", 0.2786, 0.4841, 0.1678], ["C", "2i", 0.289, 0.915, 0.3266], ["O", "2i", 0.0968, 0.3122, 0.846], ["N", "2i", 0.0483, 0.4049, 0.6781], ["N", "2i", 0.1979, 0.9095, 0.7824], ["N", "2i", 0.2563, 0.977, 0.1695], ["N", "2i", 0.3382, 0.8319, 0.4947], ["H", "2i", 0.1881, 0.4283, 0.0813], ["H", "2i", 0.4136, 0.3879, 0.2064], ["H", "2i", 0.3234, 0.3082, 0.5487], ["H", "2i", 0.342, 0.6373, 0.081]], "relaxed_in": "r²SCAN+rVV10", "starting_structure": "a measured one from the Crystallography Open Database"}, "ground_state": {"method": "r²SCAN+rVV10", "program": "dft", "energy_above_hull_meV_per_atom": 371}, "notes_on_the_results": {"notes": ["By their coarse meshes of k-points, the list's energies can be several meV off.", "Its volume ends 7% smaller than in the measured structure from which it began. The calculation leaves out thermal and zero-point expansion.", "Spins are parallel out to 7.04 Å, and opposed in all of the Mn–Mn pairs at 7.58 Å and in all at 8.41 Å. The spins form alternating (001) layers, 7.0 Å apart. With its spins parallel, the net moment is 5.00 μB per formula unit, which counts the spin outside the spheres too.", "This is the lowest state found from eight collinear starts. The list's distances and energies, per Mn, are from rougher runs with fewer k-points, on the structure relaxed from parallel spins. With the two compared states relaxed and with the full k-points, this state lies 19.6 meV per Mn below parallel spins. The list leaves out further states, from −2.6 up.", "Holding a net 1 μB per Mn in place of 5 costs 1.9 eV with no atom moved, so that wasn't relaxed. Holding a net 3 μB per Mn in place of 5 costs 1.6 eV with no atom moved, so that wasn't relaxed."]}}